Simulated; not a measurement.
{"formula": "Ag0.633Cu0.367GaO2", "space_group": "R-3m", "property": "random alloy", "of": {"alloy": "Ag1-xCuxGaO2", "x": 0.367}, "method": {"name": "r²SCAN on a special quasirandom cell of 120 atoms, at 0 K and without the entropy of mixing; the gap is HSE06's without spin–orbit coupling, self-consistent on one k-point, plus what a dense mesh adds in the end members, and with degenerate band edges averaged", "program": "The DFT code, and icet 4.0 for the arrangement", "known_error": "In our tests on 80 compounds of Cu or Ag, HSE06 missed the measured gap by 0.35 eV on average, and was usually too narrow; in 15 alloys, mostly of tetrahedral semiconductors, its bowing was 0.2 eV off on average."}, "notes": ["The distances are means over each shared site's 2 nearest atoms.", "The formation energy is relative to fcc Ag, fcc Cu, α-Ga and O₂ molecules.", "r²SCAN binds monovalent Cu in oxides too weakly against divalent Cu and the metal, by about 0.1 eV for each Cu atom in our test against measurement. So it makes Cu₂O unstable against CuO and Cu, though the real one is stable.", "Coordinates of k are in the reciprocal axes of the conventional cell."], "values": {"band_gap_eV": 2.08, "band_gap_with_spin_orbit_eV": 2.07, "gap_type": "indirect", "valence_top_at": "zone-boundary point k = (0, 0.5, 1)", "conduction_bottom_at": "Γ", "least_direct_gap_at_the_points_calculated_eV": 4.3, "bowing_at_this_x_eV": 0.51, "end_members_gaps_in_this_structure_eV": {"AgGaO2": 2.02, "CuGaO2": 2.45}, "mixing_energy_meV_per_atom": 12.2, "interaction_parameter_eV_per_shared_site": 0.211, "formation_energy_eV_per_atom": -1.442, "density_g_per_cm3": 6.94, "volume_Å3_per_atom": 11.56, "volume_above_vegards_law_percent": 0.0, "mean_nearest_neighbour_distances_Å": {"Ag–O": 2.07, "Cu–O": 1.9}}, "structure": {"cell": {"a": 2.976, "c": 18.097}, "sites": [[{"Ag": 0.633, "Cu": 0.367}, "3a", 0, 0, 0], ["Ga", "3b", 0, 0, 0.5], ["O", "6c", 0, 0, 0.111]], "relaxed_in": "r²SCAN", "starting_structure": "one between the relaxed AgGaO2 and CuGaO2, both begun in the structure of AgGaO2, which is a calculated one from the Open Quantum Materials Database"}, "ground_state": {"method": "r²SCAN", "program": "dft", "energy_above_hull_meV_per_atom": 35}, "notes_on_the_results": {"notes": ["Among measured and predicted phases the hull is of Ga2O3 (C2/m), AgGaO2 (P6_3/mmc), CuO (C2/c) and Ag, and lies 23 meV per atom below the end members in this structure, from which the mixing energy is taken.", "The structure is the supercell's average, in AgGaO2's symmetry, and the atoms lie up to 0.17 Å from its sites. A learned potential took the relaxation's first steps, and DFT finished it."]}, "run_times": {"this_property": ["r²SCAN single point, 6 runs: from 3 s (4 atoms, 200 k-points, light settings) to 6 s (4 atoms, 240 k-points) on 4 vCPUs, summing to 28 s.", "r²SCAN relaxation (4 atoms, 256 k-points, 6 steps): 5 s on 4 vCPUs (Intel Xeon 6975P-C).", "r²SCAN single point with band energies, 2 runs (4 atoms, 256 k-points): 6 s (bands at 150 k-points) and 6 s (bands at 21 k-points) on 4 vCPUs (AMD EPYC).", "The learned potential PET-MAD, first guess at the structure, which DFT may not use (4 atoms): 11 s on 4 vCPUs (AMD EPYC).", "r²SCAN single point, 3 runs (4 atoms): from 3 s (240 k-points) to 4 s (1,323 k-points) on 4 vCPUs (AMD EPYC), summing to 11 s.", "r²SCAN relaxation (4 atoms, 256 k-points, 5 steps): 5 s on 4 vCPUs (AMD EPYC).", "r²SCAN relaxation (120 atoms, 2×2×2 k-mesh, 4 steps): 48 s on 16 vCPUs (AMD EPYC).", "r²SCAN single point with band energies, 4 runs (4 atoms): from 2 s (30 k-points, bands at 4 k-points) to 3 s (256 k-points, bands at 25 k-points) on 4 vCPUs (AMD EPYC), summing to 10 s.", "r²SCAN single point with band energies (120 atoms, 1 k-point, bands at 16 k-points): 59 s on 16 vCPUs (AMD EPYC).", "The learned potential PET-MAD, relaxations of the shaken end members, with the choice of their supercell (120 atoms): 56 s on 4 vCPUs (AMD EPYC).", "HSE06 single point with band energies, 4 runs (4 atoms, bands at 4 k-points): from 6 s to 12 s (both of those: 30 k-points) on 16 vCPUs, summing to 39 s.", "icet and the learned potential PET-MAD, search for a special quasirandom structure, and its relaxation to start DFT from (120 atoms): 33 s on 4 vCPUs (AMD EPYC).", "r²SCAN+SOC single point with band energies, 2 runs (4 atoms, 30 k-points, bands at 4 k-points): 3 s each on 4 vCPUs (AMD EPYC).", "HSE06 single point with unfolded bands (120 atoms, 1 k-point, bands at 4 k-points): 1.7 h on 16 vCPUs (Intel Xeon).", "Together these used 28 vCPU-hours.", "Its runs, timed or not, include those on its pure end members."]}}